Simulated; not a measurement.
{"formula": "YCuAl2", "space_group": "Cmcm", "property": "orbital make-up of the electronic states", "method": {"name": "r²SCAN, with Löwdin's projections of the states", "program": "our DFT code", "known_error": "In our tests on 61 crystals, our DFT code and VASP agreed within 0.05 eV on a centre and 1 point on a share nine times in ten, but another choice of orbitals often changes a share by 10 to 60% of itself, and typically moves a centre by 0.1 eV, or by 0.3 for an early metal's d and 0.7 for a metal's p."}, "notes": ["Our DFT code projects the states on free atoms' orbitals, made orthogonal by Löwdin's method, and our own script averages over energy, so counts and shares are approximate.", "A shell's centre is the mean energy of the middle 80% of its filled states, over all its element's atoms, and its marks are the means around their 10% and 90% points. Its count includes its share of the bonds, so a formally empty shell has one too.", "Energies are from the Fermi level, and states are counted down to −12 eV, or −17 for Y 4d and Al 3p. A shell may have gaps between its marks, so its centre is a mean and needn't be a level. Weight in a distant band can pull a mark far out, and the centre too.", "Densities of states are of both spins, and are converged to about 5%, except beside narrow peaks and in dips. Those at the Fermi level are averaged over about 0.1 eV, so beside a steep edge they take in its tail.", "The rest of the states lies in shells that aren't named, such as most elements' outer s, or in no orbital, as between the atoms. Most metals' empty p shells aren't projected on, so their neighbours' counts and shares take in part of that weight.", "The d shell of Y is wide enough to take in part of the neighbours' states, so its weight in the filled states and at the Fermi level can be too high."], "caution": "The crystal's structure or ground state is in some doubt; see the notes after the results.", "values": {"filled_shells": {"Y 4d": {"electrons_per_atom": 2.1, "centre_eV": -1.97, "lower_mark_eV": -5.6, "upper_mark_eV": -0.2}, "Cu 3d": {"electrons_per_atom": 9.7, "centre_eV": -3.65, "lower_mark_eV": -4.3, "upper_mark_eV": -2.9}, "Al 3p": {"electrons_per_atom": 2.4, "centre_eV": -2.65, "lower_mark_eV": -6.3, "upper_mark_eV": -0.5}}, "states_at_the_fermi_level_per_eV_per_atom": 0.49, "mean_states_per_eV_per_atom_in_ranges_from_the_fermi_level": {"−1.5 to 0 eV": 0.57, "−0.3 to 0 eV": 0.51, "0 to 0.3 eV": 0.45, "0 to 1.5 eV": 0.32}, "shares_at_the_fermi_level_percent": {"Y 4d": 45, "Al 3p": 39, "Cu 3d": 6, "the rest": 10}, "states_at_the_fermi_level_per_eV_per_atom_of_its_element": {"Y 4d": 0.88, "Cu 3d": 0.11, "Al 3p": 0.38}}, "structure": {"cell": {"a": 4.035, "b": 17.857, "c": 4.197}, "sites": [["Y", "4c", 0, 0.1086, 0.25], ["Cu", "4c", 0, 0.3277, 0.25], ["Al", "4c", 0, 0.461, 0.25], ["Al", "4c", 0, 0.7493, 0.25]], "relaxed_in": "r²SCAN", "starting_structure": "a calculated one from the Alexandria database"}, "ground_state": {"method": "r²SCAN", "program": "our DFT code", "energy_above_hull_meV_per_atom": 27, "magnetic_order": "none"}, "notes_on_the_results": {"notes": ["Within 1.5 eV of the Fermi level the density of states, per eV and atom and averaged over about 0.1 eV, is highest (0.64) at −1.05 eV. Within 1.5 eV of the Fermi level it is lowest (0.17) at the upper end of that range.", "The remaining notes are on the crystal's structure and ground state.", "Another structure of this formula, one from Alexandria in space group R-3m, lies 8 meV per atom below the crystal."]}, "run_times": {"this_property": ["Our DFT code, r²SCAN single point with density of states (8 atoms, 9×9×9 k-mesh, 4,624-point k-mesh for the density of states): 32 s on 16 vCPUs (AMD EPYC)."]}}